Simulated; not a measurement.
{"material": "amorphous Ga₁₉Si₁₁Te₅₁Se₁₉", "family": "selector and phase-change alloys", "design": {"base": "Te", "second": "Se", "second_percent": 19, "third": "Si", "third_percent": 11, "fourth": "Ga", "fourth_percent": 19}, "nominal_atomic_percent": {"Ga": 19.0, "Se": 19.0, "Si": 11.0, "Te": 51.0}, "method": "One cell of this glass, which learned potentials quenched from the melt and DFT then relaxed. One cell's values scatter about the glass's. The melts were cooled under a load, which was chosen to bring six trial glasses near their measured densities. So fast a quench leaves more disorder than a real glass has, and the composition may really crystallise or unmix. VASP then calculated the cells in r²SCAN+rVV10 at one k-point, without spin. A learned potential proposes how the ions follow a strain or a field, and directions in which it slides are pinned. That can leave one cell's modulus a fifth too high. The moduli are Voigt's averages, an upper bound. Neighbours are counted within 0.4 Å of the sum of their covalent radii but not across four-membered rings, and their means are over the atoms. The mean bond length averages each kind of bond's median. The formation energy is from the elements' crystals and molecules, with no correction. The electrons' responses are plain r²SCAN's. The spectrum is of independent electrons on a finer mesh, with the empty bands raised by HSE06's shift. Tauc's line is fitted where α is 100,000 to 400,000 per cm. The index is at 1550 nm, from that spectrum alone. The index leaves out the defects' absorption, below the Tauc gap or under 0.25 eV in r²SCAN. A nearly gapless cell's index can be a fifth from the others'.", "check_against_measurements": {"summary": "Against measurements on chalcogenide films and glasses, this method's mean error, and its root-mean-square error in a change, were: density 3% low and 4% (32 cases, and 1 with no value); Young's modulus 14% low and 20% (32 cases); index 7% high and 11% (18 cases); dielectric constant κ 4% high and 24% (8 cases, and 2 with no value); Tauc gap 22% low and 29% (27 cases). Over amorphous materials of all sorts, they were 1% high and 2% for 50 bond lengths, and 1% high and 13% for 53 coordination numbers. Between like materials the Tauc gap did no better than predicting no change. There were too few cases to judge dielectric constant κ. No formation energy or thermal conductivity was compared.", "properties": {"density": {"bar": "met", "least_change_taken_as_resolved": "10%"}, "Young's modulus": {"bar": "missed, with an error in a change of 20%, against a bar of 13% and 44% for predicting no change", "least_change_taken_as_resolved": "22%"}, "refractive index": {"bar": "missed, with an error in a change of 11%, against a bar of 3.5% and 22% for predicting no change", "least_change_taken_as_resolved": "13%"}, "mean bond length": {"bar": "missed, with an error in a change of 2.7% among films, against a bar of 2% and 22% for predicting no change", "least_change_taken_as_resolved": "4%"}, "mean coordination number": {"bar": "missed, with an error in a change of 13% (15% among films), against a bar of 10% and 69% for predicting no change", "least_change_taken_as_resolved": "17%"}}, "failed": {"Tauc gap, between like materials": "an error in a change of 29%, against a bar of 9% and 24% for predicting no change"}}, "atoms_in_the_cell": {"Ga": 18, "Se": 19, "Si": 11, "Te": 50}, "density_g_per_cm3": 4.765, "youngs_modulus_gpa": 18.622, "mean_coordination": 2.816, "mean_bond_length_angstrom": 2.562, "formation_energy_ev_per_atom": -0.208, "bulk_modulus_gpa": 14.176, "shear_modulus_gpa": 7.268, "failures": [], "structure_from_the_learned_potential": {"cubic_cell_side_angstrom": 14.795, "positions_angstrom": {"Ga": [[0.43, 5.471, 7.634], [6.176, 5.492, 1.15], [2.927, 11.81, 2.653], [5.105, 6.11, 12.926], [5.001, 12.698, 14.629], [13.262, 12.183, 8.596], [12.059, 9.565, 6.089], [13.391, 8.889, 12.14], [5.873, 2.357, 13.627], [11.321, 1.668, 1.295], [0.727, 11.288, 5.751], [2.928, 7.599, 0.528], [12.441, 6.617, 9.305], [6.698, 10.178, 2.5], [12.516, 11.866, 12.661], [1.913, 13.852, 7.992], [0.03, 8.877, 2.927], [11.178, 0.562, 12.71]], "Se": [[2.452, 0.125, 10.078], [2.703, 5.525, 13.976], [12.71, 10.011, 14.116], [6.587, 1.379, 11.506], [1.234, 3.287, 1.879], [0.831, 11.667, 8.158], [3.579, 2.039, 14.118], [3.166, 14.185, 2.734], [3.01, 13.435, 13.482], [11.876, 11.827, 6.692], [12.142, 4.319, 8.754], [4.552, 10.686, 1.209], [5.353, 7.581, 0.234], [4.599, 4.191, 2.359], [6.861, 4.602, 13.766], [11.44, 2.574, 5.569], [4.548, 4.681, 10.965], [12.978, 14.765, 0.928], [14.595, 7.466, 8.828]], "Si": [[3.721, 13.46, 11.316], [13.368, 0.539, 13.567], [5.206, 11.78, 8.46], [3.122, 3.802, 0.676], [6.873, 3.588, 7.528], [5.293, 6.404, 9.756], [11.968, 4.579, 6.521], [2.922, 3.422, 7.494], [6.01, 13.985, 11.366], [9.377, 2.02, 6.405], [14.245, 4.024, 0.62]], "Te": [[6.964, 6.083, 7.903], [3.704, 11.123, 10.339], [10.053, 6.191, 5.944], [10.129, 12.939, 12.884], [14.561, 13.451, 12.464], [14.438, 6.472, 0.018], [1.111, 3.5, 9.18], [9.482, 0.637, 2.827], [2.083, 9.597, 13.88], [7.635, 1.166, 0.352], [14.086, 5.102, 5.347], [12.306, 3.862, 2.197], [8.21, 10.841, 6.254], [0.338, 0.663, 6.575], [14.551, 8.892, 5.59], [8.756, 10.165, 0.672], [11.24, 13.978, 4.442], [1.073, 8.283, 11.648], [8.181, 6.318, 2.608], [3.282, 10.682, 5.066], [6.022, 8.145, 11.406], [12.808, 7.515, 2.035], [12.194, 10.52, 10.308], [3.34, 7.608, 8.662], [2.383, 7.748, 3.086], [6.399, 7.962, 3.884], [7.49, 3.092, 5.126], [10.617, 9.038, 3.958], [0.087, 13.196, 4.114], [7.018, 12.225, 4.12], [3.033, 5.836, 6.534], [7.044, 13.375, 9.124], [14.17, 2.912, 13.116], [4.947, 2.285, 8.454], [5.616, 14.224, 1.893], [13.076, 14.758, 9.103], [9.187, 7.698, 11.642], [4.087, 13.132, 6.498], [10.677, 8.101, 7.883], [0.427, 11.352, 1.875], [10.562, 14.404, 10.305], [2.388, 2.179, 5.348], [10.652, 11.432, 2.534], [11.908, 6.7, 11.858], [8.817, 2.569, 8.783], [6.072, 9.617, 7.491], [9.391, 14.3, 6.492], [8.999, 7.547, 14.448], [9.885, 2.454, 13.922], [6.823, 12.176, 12.926]]}}, "structure_relaxed_by_dft": {"cubic_cell_side_angstrom": 14.875, "positions_angstrom": {"Ga": [[0.429, 5.485, 7.741], [6.218, 5.501, 0.997], [2.955, 11.904, 2.737], [5.644, 6.473, 12.823], [4.92, 13.002, 14.795], [13.349, 12.18, 8.675], [12.219, 9.606, 6.091], [13.461, 8.821, 12.214], [6.056, 2.515, 13.564], [11.423, 1.326, 1.223], [0.736, 11.423, 5.802], [2.871, 7.782, 0.539], [12.54, 6.621, 9.293], [6.695, 10.363, 2.448], [12.499, 11.688, 12.643], [1.958, 13.936, 8.072], [0.089, 8.94, 3.041], [11.141, 0.387, 12.723]], "Se": [[2.416, 0.154, 10.174], [2.125, 5.657, 14.226], [12.646, 9.902, 14.168], [6.827, 1.356, 11.571], [1.35, 2.851, 1.783], [0.846, 11.752, 8.221], [3.674, 2.567, 13.653], [3.037, 14.291, 2.865], [2.982, 13.771, 13.585], [11.92, 11.857, 6.773], [12.244, 4.311, 8.758], [4.537, 10.882, 1.197], [5.248, 7.561, 0.097], [4.595, 4.186, 2.167], [7.17, 4.753, 13.706], [11.442, 2.596, 5.533], [4.287, 5.271, 11.267], [13.137, 14.579, 0.766], [14.713, 7.48, 8.923]], "Si": [[3.729, 13.635, 11.438], [13.416, 0.226, 13.464], [5.221, 11.816, 8.569], [3.047, 3.791, 0.577], [6.885, 3.653, 7.704], [5.251, 6.742, 9.836], [12.022, 4.581, 6.532], [2.994, 3.518, 7.702], [6.028, 14.091, 11.477], [9.402, 2.055, 6.412], [14.381, 3.496, 0.588]], "Te": [[7.08, 6.127, 8.192], [3.702, 11.25, 10.482], [10.084, 6.14, 5.999], [10.128, 12.849, 12.639], [14.623, 13.153, 12.449], [14.539, 5.984, 0.11], [1.158, 3.582, 9.35], [9.608, 0.064, 2.613], [1.977, 9.758, 13.995], [7.543, 1.543, 0.612], [14.194, 5.109, 5.43], [12.504, 3.459, 2.224], [8.258, 10.99, 6.192], [0.428, 0.679, 6.638], [14.72, 8.975, 5.687], [8.808, 10.335, 0.688], [11.402, 13.982, 4.568], [1.085, 8.349, 11.775], [8.114, 6.372, 2.563], [3.294, 10.827, 5.184], [6.297, 8.509, 11.316], [12.821, 7.619, 2.341], [12.257, 10.393, 10.253], [3.354, 7.87, 8.564], [2.411, 7.767, 3.1], [6.378, 8.106, 3.773], [7.401, 3.118, 5.27], [10.883, 9.059, 3.814], [0.046, 13.264, 4.094], [6.943, 12.367, 4.128], [3.088, 5.883, 6.606], [7.044, 13.41, 9.238], [14.305, 2.594, 13.096], [4.988, 2.476, 8.805], [5.481, 14.566, 1.957], [13.134, 14.747, 9.328], [9.386, 7.758, 11.711], [4.13, 13.204, 6.595], [10.787, 8.113, 7.833], [0.441, 11.388, 1.931], [10.548, 14.435, 10.172], [2.484, 2.183, 5.566], [10.583, 11.683, 2.752], [12.035, 6.612, 11.873], [8.903, 2.588, 8.807], [6.155, 9.73, 7.453], [9.388, 14.418, 6.486], [9.006, 7.716, 14.477], [9.964, 2.316, 14.041], [6.783, 12.375, 13.169]]}}, "run_times": ["melt and quench on a learned NEP in LAMMPS, and an anneal on PET-MAD-S 1.6, 6 runs (98 to 102 atoms): 659 to 823 s each on 4 vCPUs (AMD EPYC, Intel Xeon).", "r²SCAN+rVV10 relaxation in VASP, 6 runs (98 to 102 atoms): 551 to 2,084 s each on 16 vCPUs (AMD EPYC, Intel Xeon).", "r²SCAN response to a field in VASP, with no result, 3 runs: 77 to 629 s each on 16 vCPUs (AMD EPYC, Intel Xeon).", "r²SCAN+rVV10 elastic constants in VASP, 6 runs (98 to 102 atoms): 694 to 1,515 s each on 16 vCPUs (AMD EPYC, Intel Xeon).", "HSE06 levels in VASP, 4 runs (98 to 102 atoms): 126 to 360 s each on 16 vCPUs (AMD EPYC, Intel Xeon).", "r²SCAN optical spectrum in VASP, 4 runs (98 to 102 atoms): 548 to 1,091 s each on 16 vCPUs (AMD EPYC, Intel Xeon).", "r²SCAN response to a field in VASP (102 atoms): 2,281 s on 16 vCPUs (AMD EPYC).", "r²SCAN+rVV10 force constants in VASP (102 atoms): 564 s on 16 vCPUs (Intel Xeon)."]}